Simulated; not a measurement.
{"material": "amorphous Nb₂O₅", "defect": "Co in place of Nb", "method": "These results are calculated by density functional theory, in the hybrid HSE06 unless a key names another functional. The film is modelled by 6 periodic cells, with no surface, which were chosen from 8 for a low energy and a wide gap. First the learned potential PET-MAD-S 1.6 quenched them from the melt at about 60 K/ps, with springs to keep hot anions from pairing. r²SCAN then aged each by keeping whichever of over 100 local disturbances lowered it, and r²SCAN+rVV10 relaxed it to zero stress. Plain r²SCAN then relaxed its atoms once more. Each site is a random Nb atom of a cell. The film only relaxes about the defect, and isn't melted or annealed with it, so an impurity that was there during growth may be bonded otherwise. Our plane-wave PAW DFT code relaxed each charge at fixed volume and spin, first in r²SCAN (500 eV) from distorted starts and from the neighbouring charges' structures, and then in HSE06 (450 eV) from the best of those, at Γ. Spin–orbit coupling and zero-point motion are left out. Charged cells have Kumagai and Oba's correction, and vertical levels that of Gake et al., both in our own code, with the film's dielectric constants from perturbation theory in r²SCAN, at Γ in one to three of its cells.", "known_error": "In our tests, mostly on vacancies, H and main-group guests in oxides and nitrides, a site's thermodynamic level in HSE06 moved by 0.05 eV in VASP at the same structures (root mean square), by 0.2 in a cell four times as large, and by 0.2 with 60% more starts, which moved a mean of six sites by 0.1. Most hardly moved, and a few by 1 eV or more. Those starts moved HSE06's vertical levels by 0.4 eV, and formation energies in both HSE06 and r²SCAN by 0.2, apart from two sites in Si₃N₄. Where we compared them, HSE06's gaps of such cells lay from about 1.5 eV under measured ones (SiO₂ and AlN) to about 1 over (Nb₂O₅), so whether a level near an edge is in a real film's gap isn't settled.", "check_against_measurements": "In HSE06, eleven vertical levels in amorphous oxides were 0.9 eV from measured absorption, photoemission and detrapping energies (root mean square), which misses our bar of 0.6, though an absorption also has the attraction that these leave out. The error in a change was 1.2 eV, against 2.1 for predicting none. HSE06's thermodynamic levels in two silicate glasses failed against redox potentials in melts: under 80% of pairs were in order, and changes were worse than predicting none. A melt compensates each charge and these cells don't, and the errors follow the defect's charge, by about 1 eV for each unit.", "warnings": ["Some of these results are doubtful; see the notes after them."], "definitions": "A level is the Fermi level at which two relaxed charges are equal in energy, whatever barrier lies between them. A vertical level keeps the atoms of its first charge, and has no attraction between electron and hole. Each method's edges are its own highest filled and lowest empty levels of the same cell with nothing added. They can be tail states, and they and the film's own traps can lie on the miscoordinated atoms that a fast quench leaves. U is the level at which a charge gains an electron less that at which it loses one. It is given only at sites where every carrier is on or beside the defect, and the spin on the Co changes in both steps with no bond between anions made or broken, so its mean needn't be the difference of the mean levels. A carrier counts as spread if under about half of it lies in a sphere of 15 atoms' volume. So small a cell can't hold a shallow, hydrogen-like state. A state with no unpaired electron is spin-restricted. Each method has its own state of each charge, which is the lowest that it found, except that one with a spread carrier has to be 0.7 eV lower to count, and one with a carrier trapped elsewhere 0.5 eV. Charges that weren't tried can be lower, as the film itself can trap further carriers. A bond is any contact within 0.45 Å of the covalent radii's sum that no third atom bridges at over 80°. Formation energies have the Fermi level at the method's own valence edge, and exchange atoms with fcc Co and bcc Nb. They leave out what the glass itself gained, where undoing the defect shows a gain. If the Co held all the change, its formal valence would be the charge plus 5. An atom's spin or share is that in its Voronoi cell.", "charges_tried": ["0", "−1", "−2", "−3", "−4"], "site": "2 of 6", "place_angstrom": [3.63, 2.32, 9.85], "bonds_of_the_Nb_that_was_there_in_r2scan": "O at 1.83, O at 1.92, O at 1.98, O at 2.00, O at 2.02, O at 2.43 Å", "the_host_cells_atoms_by_number_of_bonds_in_r2scan": {"Nb": {"4": 1, "5": 5, "6": 20, "7": 4}, "O": {"2": 50, "3": 23, "4": 2}}, "structure_before_relaxing_made_from_the_r2scan_host": {"lattice_angstrom": [[11.391, -0.51, 0.042], [-0.488, 11.584, 0.526], [0.043, 0.534, 10.915]], "positions_angstrom": {"Nb1": [5.26, 10.96, 2.83], "Nb2": [8.76, 9.0, 11.28], "Nb3": [1.95, 8.01, 8.81], "Nb4": [6.69, 5.4, 1.23], "Nb5": [4.83, 7.76, 6.17], "Nb6": [0.37, 0.76, 4.22], "Nb7": [-0.12, 10.13, 8.88], "Nb8": [10.24, 8.6, 3.94], "Nb9": [6.65, 6.08, 8.39], "Nb10": [3.52, 9.68, 0.13], "Nb11": [10.43, 5.07, 1.25], "Nb12": [1.67, 3.04, 1.54], "Nb13": [6.79, 10.19, 5.58], "Nb14": [8.67, 8.37, 7.57], "Nb15": [6.38, 10.34, 8.86], "Nb16": [2.92, 10.44, 4.98], "Nb17": [6.58, 2.56, 7.84], "Nb18": [9.64, 4.57, 8.52], "Nb19": [7.45, 6.84, 4.54], "Nb20": [2.87, 5.06, 4.37], "Nb21": [8.82, 2.01, 4.93], "Nb22": [0.56, 8.46, 0.79], "Nb23": [5.5, 2.83, 3.35], "Nb24": [8.36, 11.47, 2.32], "Nb25": [11.1, 1.34, 9.71], "Nb26": [10.67, 5.27, 5.07], "Nb27": [3.59, 5.12, 7.64], "Nb28": [3.33, 1.75, 6.16], "Nb29": [3.07, 6.44, 1.17], "O30": [2.12, 3.67, 3.23], "O31": [10.57, 5.36, 3.07], "O32": [6.5, 6.59, 6.31], "O33": [5.41, 2.52, 9.53], "O34": [3.23, 4.17, 9.18], "O35": [8.13, 2.49, 6.68], "O36": [4.93, 9.71, 1.4], "O37": [3.04, 1.72, 8.12], "O38": [1.25, 2.47, 10.36], "O39": [4.11, 1.92, 4.41], "O40": [6.8, 0.62, 8.24], "O41": [-0.38, 12.03, 8.93], "O42": [7.72, 4.2, 8.6], "O43": [3.11, 11.46, 6.59], "O44": [9.39, 8.85, 9.34], "O45": [6.4, 5.88, 10.19], "O46": [10.06, 7.05, 0.84], "O47": [3.05, 3.86, 6.32], "O48": [1.02, 10.76, 4.89], "O49": [2.6, 4.69, 0.88], "O50": [3.16, 7.76, 10.23], "O51": [10.87, 7.31, 5.12], "O52": [7.07, 10.4, 3.59], "O53": [5.46, 1.19, 2.3], "O54": [9.95, 3.49, 4.77], "O55": [3.2, 8.7, 5.53], "O56": [7.1, 2.83, 4.18], "O57": [0.13, 9.07, 2.55], "O58": [0.27, 8.11, 9.55], "O59": [9.91, 10.48, 4.14], "O60": [1.52, 9.55, 7.83], "O61": [5.31, 2.24, 6.65], "O62": [1.63, 9.46, -0.65], "O63": [8.53, 4.79, 1.21], "O64": [10.33, 0.9, 5.34], "O65": [8.23, 8.64, 5.63], "O66": [2.51, 8.48, 1.42], "O67": [8.92, 9.64, 1.8], "O68": [7.43, 10.2, 10.33], "O69": [8.78, 7.67, 3.35], "O70": [0.76, 1.55, 2.6], "O71": [7.28, 0.09, 0.97], "O72": [0.87, 6.56, 0.96], "O73": [1.09, 5.4, 5.1], "O74": [6.99, 8.11, 8.61], "O75": [4.61, 4.4, 3.96], "O76": [5.0, 10.75, 4.81], "O77": [10.25, 2.72, 8.81], "O78": [8.63, 6.44, 7.97], "O79": [8.7, 5.75, 5.27], "O80": [7.81, 10.2, 7.48], "O81": [2.1, 6.42, 7.87], "O82": [5.89, 3.76, 1.67], "O83": [7.66, 0.34, 5.22], "O84": [1.57, 1.62, 5.44], "O85": [11.38, 3.4, 1.16], "O86": [4.6, 9.93, 9.5], "O87": [5.85, 8.23, 4.63], "O88": [6.75, 5.88, 3.15], "O89": [10.29, 5.29, 10.01], "O90": [3.28, 10.69, 3.16], "O91": [3.26, 12.01, 11.03], "O92": [10.66, 4.99, 7.04], "O93": [3.22, 2.21, 0.83], "O94": [5.49, 4.56, 7.73], "O95": [4.72, 6.9, 8.0], "O96": [9.01, 1.27, 3.03], "O97": [2.77, 6.39, 3.11], "O98": [7.49, 7.8, 11.74], "O99": [4.89, 6.36, 1.27], "O100": [3.78, 6.2, 5.74], "O101": [10.0, 0.47, 0.26], "O102": [10.79, 9.83, 10.94], "O103": [10.41, 9.2, 7.25], "O104": [5.49, 9.49, 6.96], "Co105": [3.63, 2.32, 9.85]}}, "gap_in_hse06_ev": 4.24, "gap_in_r2scan_ev": 3.14, "levels": [{"charges": "0/−1", "above_valence_edge_in_hse06_ev": 2.04, "below_conduction_edge_in_hse06_ev": 2.2, "above_valence_edge_in_r2scan_ev": 0.72, "notes_on_hse06": ["Here the spin changes on the atoms beside the Co, and hardly on the Co itself."]}, {"charges": "−1/−2", "above_valence_edge_in_hse06_ev": 1.26, "below_conduction_edge_in_hse06_ev": 2.99, "above_valence_edge_in_r2scan_ev": 0.98, "notes_on_hse06": ["Here the spin changes on the atoms beside the Co, and hardly on the Co itself."]}, {"charges": "−2/−3", "above_valence_edge_in_hse06_ev": 2.24, "below_conduction_edge_in_hse06_ev": 2.01, "above_valence_edge_in_r2scan_ev": 1.85}, {"charges": "−3/−4", "above_valence_edge_in_hse06_ev": 4.01, "below_conduction_edge_in_hse06_ev": 0.23, "above_valence_edge_in_r2scan_ev": 3.17, "notes_on_hse06": ["Here a carrier lies mainly on the film's atoms beyond the defect's first neighbours at charge −4, in a trap that the film has anyway or that the defect made."]}, {"charges": "0/−2", "above_valence_edge_in_hse06_ev": 1.65, "below_conduction_edge_in_hse06_ev": 2.59, "above_valence_edge_in_r2scan_ev": 0.85}], "vertical_levels": [{"from_charge": "0", "to_charge": "−1", "above_valence_edge_in_hse06_ev": 3.07, "below_conduction_edge_in_hse06_ev": 1.17}, {"from_charge": "−1", "to_charge": "−2", "above_valence_edge_in_hse06_ev": 2.69, "below_conduction_edge_in_hse06_ev": 1.55}, {"from_charge": "−2", "to_charge": "−3", "above_valence_edge_in_hse06_ev": 3.33, "below_conduction_edge_in_hse06_ev": 0.91}, {"from_charge": "−3", "to_charge": "−2", "above_valence_edge_in_hse06_ev": 1.22, "below_conduction_edge_in_hse06_ev": 3.02}], "states_in_hse06": [{"charge": "0", "unpaired_electrons": 4, "carriers": "on or beside the defect", "lowest_of_the_charges_tried_at_fermi_levels": "below 1.65 eV", "formation_energy_in_r2scan_ev": 9.04, "bonds_of_the_added_Co": "O at 1.82, O at 1.82, O at 1.87, O at 1.92 Å", "new_bonds_between_anions": ["O34–O37 at 1.41 Å"], "atoms_with_most_spin": [{"atom": "Co105", "spin": 3.15}, {"atom": "O33", "spin": 0.2, "from_the_added_atom_angstrom": 1.8, "bonds": "Co at 1.82, Nb at 1.84 Å"}, {"atom": "O37", "spin": 0.19, "from_the_added_atom_angstrom": 1.9, "bonds": "O at 1.41, Co at 1.92, Nb at 2.57 Å"}, {"atom": "O93", "spin": 0.19, "from_the_added_atom_angstrom": 1.8, "bonds": "Co at 1.82, Nb at 1.84 Å"}], "other_minima": [{"uncorrected_energy_over_this_in_hse06_ev": 0.58, "unpaired_electrons": 4, "carriers": "some trapped elsewhere in the film"}, {"uncorrected_energy_over_this_in_hse06_ev": 1.13, "unpaired_electrons": 4}, {"uncorrected_energy_over_this_in_hse06_ev": 1.23, "unpaired_electrons": 2}, {"uncorrected_energy_over_this_in_hse06_ev": 1.29, "unpaired_electrons": 2}, {"uncorrected_energy_over_this_in_hse06_ev": 1.45, "unpaired_electrons": 2}], "unpaired_electrons_tried_in_either_method": [0, 2, 4], "starts": {"HSE06": 8, "r²SCAN": 21}, "largest_force_ev_per_angstrom": 0.021, "relaxed_positions_of_atoms_that_moved_over_0.15_angstrom": {"Nb16": [2.98, 10.46, 5.12], "Nb20": [2.83, 4.95, 4.28], "Nb23": [5.57, 2.87, 3.19], "Nb24": [8.18, 11.49, 2.2], "Nb25": [10.95, 1.38, 9.67], "Nb27": [3.57, 5.17, 7.47], "Nb28": [3.41, 1.84, 6.0], "O33": [5.65, 2.51, 9.56], "O34": [2.88, 3.8, 8.67], "O36": [4.88, 9.61, 1.52], "O37": [3.04, 2.41, 8.48], "O38": [0.88, 2.52, 10.63], "O42": [7.69, 4.23, 8.41], "O43": [3.16, 11.57, 6.7], "O47": [3.07, 3.87, 6.14], "O48": [1.15, 10.83, 4.99], "O59": [10.07, 10.36, 4.36], "O71": [7.05, 0.1, 0.95], "O91": [3.39, 11.9, 11.03], "O94": [5.36, 4.63, 7.85], "O101": [9.67, 0.45, 0.02], "Co105": [3.97, 2.15, 10.14]}}, {"charge": "−1", "unpaired_electrons": 5, "carriers": "on or beside the defect", "formation_energy_in_r2scan_ev": 9.75, "correction_included_in_hse06_ev": 0.13, "bonds_of_the_added_Co": "O at 1.86, O at 1.86, O at 1.86, O at 2.00, O at 2.04 Å", "atoms_with_most_spin": [{"atom": "Co105", "spin": 3.23}, {"atom": "O33", "spin": 1.02, "from_the_added_atom_angstrom": 1.9, "bonds": "Co at 1.86, Nb at 2.14 Å"}, {"atom": "O37", "spin": 0.2, "from_the_added_atom_angstrom": 1.9, "bonds": "Co at 1.86, Nb at 1.87 Å"}, {"atom": "O93", "spin": 0.2, "from_the_added_atom_angstrom": 1.9, "bonds": "Nb at 1.83, Co at 1.86 Å"}], "other_minima": [{"uncorrected_energy_over_this_in_hse06_ev": 0.29, "unpaired_electrons": 3}, {"uncorrected_energy_over_this_in_hse06_ev": 0.42, "unpaired_electrons": 1}, {"uncorrected_energy_over_this_in_hse06_ev": 1.91, "unpaired_electrons": 5, "carriers": "some trapped elsewhere in the film"}], "unpaired_electrons_tried_in_either_method": [1, 3, 5], "starts": {"HSE06": 4, "r²SCAN": 20}, "largest_force_ev_per_angstrom": 0.029, "relaxed_positions_of_atoms_that_moved_over_0.15_angstrom": {"Nb24": [8.2, 11.47, 2.23], "Nb25": [10.96, 1.37, 9.68], "O30": [2.25, 3.61, 3.15], "O38": [0.94, 2.56, 10.51], "O59": [10.03, 10.4, 4.27], "O71": [7.12, 0.12, 0.92], "O93": [3.11, 2.17, 0.65], "O101": [9.75, 0.48, 0.11]}}, {"charge": "−2", "unpaired_electrons": 4, "carriers": "on or beside the defect", "lowest_of_the_charges_tried_at_fermi_levels": "above 1.65 eV and below 2.24 eV", "formation_energy_in_r2scan_ev": 10.73, "correction_included_in_hse06_ev": 0.3, "bonds_of_the_added_Co": "O at 1.83, O at 1.90, O at 1.93, O at 2.01, O at 2.06 Å", "atoms_with_most_spin": [{"atom": "Co105", "spin": 3.22}, {"atom": "O93", "spin": 0.23, "from_the_added_atom_angstrom": 1.8, "bonds": "Co at 1.83, Nb at 1.85 Å"}, {"atom": "O37", "spin": 0.15, "from_the_added_atom_angstrom": 1.9, "bonds": "Nb at 1.84, Co at 1.90 Å"}, {"atom": "O33", "spin": 0.12, "from_the_added_atom_angstrom": 1.9, "bonds": "Nb at 1.80, Co at 1.93 Å"}], "other_minima": [{"uncorrected_energy_over_this_in_hse06_ev": 0.39, "unpaired_electrons": 2}, {"uncorrected_energy_over_this_in_hse06_ev": 0.52, "unpaired_electrons": 0}], "unpaired_electrons_tried_in_either_method": [0, 2, 4], "starts": {"HSE06": 4, "r²SCAN": 17}, "largest_force_ev_per_angstrom": 0.036, "relaxed_positions_of_atoms_that_moved_over_0.15_angstrom": {"Nb17": [6.48, 2.58, 8.0], "Nb28": [3.32, 1.76, 6.33], "O38": [0.96, 2.54, 10.52], "O59": [10.06, 10.38, 4.3], "O83": [7.77, 0.25, 5.17], "O93": [3.11, 2.18, 0.69], "O101": [9.76, 0.46, 0.08]}}, {"charge": "−3", "unpaired_electrons": 3, "carriers": "on or beside the defect", "lowest_of_the_charges_tried_at_fermi_levels": "above 2.24 eV and below 4.01 eV", "formation_energy_in_r2scan_ev": 12.58, "correction_included_in_hse06_ev": 0.55, "bonds_of_the_added_Co": "O at 2.03, O at 2.04, O at 2.06, O at 2.08, O at 2.08 Å", "atoms_with_most_spin": [{"atom": "Co105", "spin": 2.76}], "unpaired_electrons_tried_in_either_method": [1, 3], "starts": {"HSE06": 1, "r²SCAN": 12}, "largest_force_ev_per_angstrom": 0.041, "relaxed_positions_of_atoms_that_moved_over_0.15_angstrom": {"Nb17": [6.46, 2.6, 8.01], "Nb28": [3.32, 1.78, 6.38], "O38": [1.09, 2.55, 10.51], "O50": [3.09, 7.62, 10.2], "O59": [10.03, 10.37, 4.3], "O93": [3.11, 2.12, 1.0], "O101": [9.89, 0.46, 0.15]}}, {"charge": "−4", "unpaired_electrons": 4, "carriers": "some trapped elsewhere in the film", "lowest_of_the_charges_tried_at_fermi_levels": "above 4.01 eV", "formation_energy_in_r2scan_ev": 15.75, "correction_included_in_hse06_ev": 0.77, "bonds_of_the_added_Co": "O at 2.03, O at 2.04, O at 2.05, O at 2.08, O at 2.08 Å", "atoms_with_most_spin": [{"atom": "Co105", "spin": 2.75}, {"atom": "Nb9", "spin": 0.61, "from_the_added_atom_angstrom": 5.1, "bonds": "O at 1.92, O at 1.99, O at 2.07, O at 2.10, O at 2.14, O at 2.17, O at 2.25 Å"}, {"atom": "Nb4", "spin": 0.14, "from_the_added_atom_angstrom": 5.2, "bonds": "O at 1.82, O at 1.86, O at 2.01, O at 2.03, O at 2.07, O at 2.15 Å"}], "other_minima": [{"uncorrected_energy_over_this_in_hse06_ev": 0.04, "unpaired_electrons": 2}], "unpaired_electrons_tried_in_either_method": [0, 2, 4], "starts": {"HSE06": 5, "r²SCAN": 15}, "largest_force_ev_per_angstrom": 0.037, "relaxed_positions_of_atoms_that_moved_over_0.15_angstrom": {"Nb17": [6.46, 2.6, 8.02], "Nb28": [3.33, 1.79, 6.36], "O38": [1.1, 2.55, 10.5], "O45": [6.54, 5.79, 10.24], "O50": [3.09, 7.61, 10.19], "O59": [10.03, 10.37, 4.29], "O93": [3.1, 2.12, 1.0], "Co105": [3.53, 2.38, 9.94]}}], "notes_on_the_results": {"warnings": ["A later check found that this learned potential's quench tends to leave Nb₂O₅ too open. We haven't tested how that affects the defects."]}}